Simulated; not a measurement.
{"formula": "Ba2LaNbO6", "space_group": "R-3", "property": "relaxed structure and formation energy", "method": {"name": "r²SCAN", "program": "dft", "known_error": "On oxides and halides in our tests, it missed measured formation enthalpies by 0.07 eV per atom and volumes by 1% on average. Its competing phases and elements may have used any of our builds. Put on one zero, their energies agreed within 0.13 meV per atom in nine of ten, but about one magnetic run in fifty ended in another state."}, "notes": ["A learned potential took the relaxation's first steps, and DFT finished it. No distortion of lower symmetry was looked for, except any that an order of spins or orbitals brings, so the crystal may be unstable against one.", "The hull is built from a list of measured and predicted phases of these elements, in the same method. Most of those were relaxed by a learned potential and then loosely by DFT, which in a few left the potential's cell as it was.", "In our tests the cohesive energies of 22 transition metals missed by 0.4 eV per atom on average, and a compound carries its elements' errors in proportion.", "Through its 9 O, Ba shares faces with 1 La and 1 Nb, edges with 6 Ba, 3 La and 3 Nb, and corners with 6 Ba. Through its 6 O, La shares faces with 2 Ba, edges with 6 Ba, and corners with 6 Nb. Through its 6 O, Nb shares faces with 2 Ba, edges with 6 Ba, and corners with 6 La.", "The formation energy is relative to bcc Ba, double hcp La, bcc Nb and O₂ molecules.", "In a wide-gap oxide of Ti, V, Nb, Ta, Mo or W, the gap in r²SCAN is typically 0 to 15% below the measured edge of absorption, by our tests."], "values": {"formation_energy_eV_per_atom": -3.295, "energy_above_hull_meV_per_atom": 0, "cohesive_energy_eV_per_atom": 6.44, "band_gap_eV": 3.69, "gap_is_direct": false, "least_direct_gap_eV": 3.74, "density_g_per_cm3": 6.18, "volume_Å3_per_atom": 16.2, "magnetic_order": "none", "dimensions_of_bonding": 3, "is_polar": false, "nearest_neighbours_Å": {"Nb–O": 2.0, "La–O": 2.39, "Ba–O": 2.71}, "neighbours": {"Ba": "9 O (3 at 2.71, 3 at 3.00 and 3 at 3.14 Å) [3 more O at 3.46 Å]", "La": "6 O at 2.39 Å [LaO₆ octahedron]", "Nb": "6 O at 2.00 Å [NbO₆ octahedron]", "O": "1 Nb at 2.00 Å, 1 La at 2.39 Å and 3 Ba (1 at 2.71, 1 at 3.00 and 1 at 3.14 Å)"}, "shortest_distances_of_other_pairs_Å": {"Ba–Nb": 3.66, "Ba–La": 3.74}, "lowest_mixture_of_other_formulas": [{"formula": "Ba4Nb2O9", "space_group": "P6_3/m", "share_of_atoms": 0.75, "formation_energy_eV_per_atom": -3.145, "structure_is_from": "the Materials Project"}, {"formula": "La2O3", "space_group": "P-3m1", "share_of_atoms": 0.25, "formation_energy_eV_per_atom": -3.683, "structure_is_from": "the Materials Project"}], "energy_above_that_mixture_meV_per_atom": -15}, "measured": ["Measured on Ba2LaNbO6 (C2/m): volume 16.10 Å³/atom (diffraction).", "Measured on Ba2LaNbO6 (C2/m): volume 15.61 Å³/atom (300 K, diffraction)."], "structure": {"cell": {"a": 6.159, "c": 14.791}, "sites": [["Ba", "6c", 0, 0, 0.2526], ["La", "3a", 0, 0, 0], ["Nb", "3b", 0, 0, 0.5], ["O", "18f", 0.034, 0.456, 0.2446]], "relaxed_in": "r²SCAN", "before_relaxation": {"source": "a guess, made by putting other elements into another crystal's structure, and relaxing or resizing it with learned potentials", "space_group": "R-3", "cell": {"a": 6.146, "c": 14.837}, "sites": [["Ba", "6c", 0, 0, 0.2518], ["La", "3a", 0, 0, 0], ["Nb", "3b", 0, 0, 0.5], ["O", "18f", 0.0328, 0.4576, 0.2443]]}}, "notes_on_the_results": {"notes": ["Another structure of this formula, a measured one (COD 1528503) in space group C2/m, lies 1 meV per atom below the crystal, which counts as a tie, and has nearly the same volume.", "The relaxed crystal is itself among the listed phases, one built by analogy with a form of Ba₂PrNbO₆.", "No moments survive from a start with parallel spins.", "The band gap is indirect, from a point near k = (0.17, 0.37, 1.1) to the zone-boundary point k = (0, 0.5, 1). At their nearest, the two edges' k-points lie 0.19 Å⁻¹ apart. The least direct gap lies at the zone-boundary point k = (0, 0.5, 1). Here k is in the reciprocal axes of the conventional cell."]}, "run_times": {"relaxation_and_ground_state": ["The learned potential PET-MAD, first guess at the structure, which DFT may not use (10 atoms): 12 s on 4 vCPUs (AMD EPYC).", "r²SCAN single point, 2 runs (10 atoms): 11 s (4×4×4 k-mesh, spin-polarised) and 14 s (6×6×6 k-mesh) on 4 vCPUs (AMD EPYC).", "r²SCAN relaxation (10 atoms, 4×4×4 k-mesh, 5 steps): 11 s on 4 vCPUs (AMD EPYC).", "r²SCAN single point with band energies, 3 runs (10 atoms, 4×4×4 k-mesh): from 8 s (bands at 30 k-points) to 14 s (bands at 81 k-points) on 4 vCPUs (AMD EPYC), summing to 32 s.", "Together these used 5.3 vCPU-minutes."]}}